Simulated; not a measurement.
{"molecule": "HfCpMe", "what": "The cross section and rate for the ionisation of (cyclopentadienyl)(methyl)hafnium by electrons, with its polarisability, in the gas", "formula": "C6H8Hf", "ligands": {"Cp": "cyclopentadienyl", "Me": "methyl"}, "about": "Each species is calculated as one molecule in vacuum, in its lowest form found. Molecules are chosen to fill series, and some have never been made.", "series": ["The ions of MCpMe, in the gas", "The ions of HfMeX, in the gas", "The ions of HfCpX, in the gas", "The ions of HfCpₙMe, in the gas", "The ions of HfCp₂₋ₙMeₙ, in the gas", "The ions of HfCpMeₙ, in the gas"], "method": {"structure": "The lowest form found of the neutral, a singlet, from starts that the learned potential OrbMol-v2 proposed. It was relaxed in ωB97X-D3(BJ), in PySCF.", "cross_section": "The binary-encounter-Bethe (BEB) model of Kim and Rudd (Phys. Rev. A 50, 3954), a formula with no fitted constant, on the binding and kinetic energies of Hartree–Fock orbitals from PySCF 2.15.1. Those are in def2-TZVP. The level with the largest share (96%) of the orbital that ωB97X-D3(BJ)'s ion lacks is moved to ωB97M-V's vertical ionisation energy, as is any that lies above that, and the others keep Hartree–Fock's energies, which are often too deep. The rates depend strongly on those levels, so they're rougher than the peak. It's the total over all the ions that a collision gives, but leaves out excitation followed by autoionisation. Orbitals of like energies are listed together. Atoms beyond Ne have that basis uncontracted, and SBKJC core potentials, after Huo and Kim (Chem. Phys. Lett. 319, 576). Ionisation from those cores is left out.", "on_G₀W₀'s_levels": "The same sum, on ωB97X-D3(BJ)'s orbitals in that basis, with their binding energies from PySCF's G₀W₀ (density-fitted, by analytic continuation), and with no level moved. Each estimates a band of the photoelectron spectrum, without spin–orbit coupling, though beyond about 20 eV a real band often breaks up into satellites. Levels that DFT puts deeper than 40 eV only keep DFT's energies, and are marked so. A level's make-up is Löwdin's, in the free atoms' orbitals. Each spin has levels of its own, which only roughly stand for the ion's multiplets.", "dipole_and_polarisability": "ωB97M-V without its VV10 term, in PySCF, with all electrons in x2c-TZVPPall and diffuse functions. The polarisability is the electronic part alone, from the dipole in small static fields."}, "checks_against_measurements": ["On 1 measured peak cross section of a transition metal's compound, BEB on Hartree–Fock's levels is off by 0.30 Å² (2.0%), but that is too few to judge. BEB on G₀W₀'s levels is off by 9.7%.", "The rates, and the cross sections away from the peak, aren't checked.", "On 23 measured first photoelectron bands of transition metals' compounds (mostly closed shells), G₀W₀ is off by a mean of 0.25 eV (2.6%) and at most 0.7 eV, which passes the limit of 5% that was set beforehand. Their deeper levels aren't checked.", "On 16 measured polarisabilities (of hydrides, halides, three metallocenes and OsO4), ωB97M-V is off by a mean of 0.31 Å³ (3.6%), which passes the limit of 6% that was set beforehand, as do its trends. It had no case like this one, so this counts as unchecked."], "doubts": ["Some of these results are doubtful; see the notes after them."], "vertical_ionisation_energy_eV": {"ωB97M-V": 6.44, "PBE0-D3(BJ)": 6.37, "r²SCAN-D4": 6.49, "B2GP-PLYP-D3(BJ)": 6.3, "CCSD(T)": 6.41}, "Hartree–Fock_orbitals_[binding_eV,kinetic_eV,electrons]": [[6.6, 23.0, 2, "moved to the ionisation energy"], [9.4, 28.5, 4], [9.9, 30.7, 2], [13.8, 24.3, 4], [14.6, 36.7, 4], [15.0, 24.9, 2], [15.3, 34.1, 4], [19.5, 25.9, 2], [20.4, 35.6, 4], [23.9, 32.5, 2], [26.4, 41.3, 4], [32.1, 38.6, 2], [43.6, 43.5, 4], [44.3, 42.7, 2], [80.4, 33.1, 2], [305.5, 435.9, 12]], "BEB_cross_section_Å²": {"8 eV": 0.738, "10 eV": 1.82, "12 eV": 3.46, "15 eV": 5.68, "20 eV": 9.78, "30 eV": 15.2, "50 eV": 19.2, "70 eV": 19.7, "100 eV": 18.8, "200 eV": 14.5, "500 eV": 8.38, "1000 eV": 5.05}, "its_peak": {"eV": 66, "Å²": 19.7}, "BEB_rate_coefficient_for_Maxwellian_electrons_m³_per_s": {"kT = 2 eV": {"value": 2.2e-15, "with_the_methods'_highest_and_lowest_ionisation_energies": [2.1e-15, 2.4e-15]}, "kT = 3 eV": {"value": 1e-14, "with_the_methods'_highest_and_lowest_ionisation_energies": [1e-14, 1.1e-14]}, "kT = 5 eV": {"value": 4.4e-14, "with_the_methods'_highest_and_lowest_ionisation_energies": [4.3e-14, 4.5e-14]}, "kT = 10 eV": {"value": 1.7e-13, "with_the_methods'_highest_and_lowest_ionisation_energies": [1.7e-13, 1.7e-13]}}, "on_G₀W₀'s_levels": {"G₀W₀_levels_[binding_eV,kinetic_eV,electrons,make-up]": [[6.2, 22.1, 2, "54% Hf 5d, 41% Hf 6s"], [9.3, 30.6, 6, "83% C 2p"], [13.0, 24.9, 4, "57% C 2p, 38% H 1s"], [13.4, 37.2, 4, "78% C 2p"], [13.7, 25.7, 2, "88% C 2p"], [14.0, 35.0, 4, "70% C 2p, 27% H 1s"], [17.8, 26.3, 2, "56% C 2p, 29% H 1s"], [18.2, 36.5, 4, "49% C 2p, 25% C 2s"], [20.8, 33.3, 2, "51% C 2s, 41% H 1s"], [22.7, 42.1, 4, "54% C 2s, 29% C 2p"], [27.1, 39.2, 2, "62% C 2s, 24% C 2p"], [40.4, 43.4, 6, "98% Hf 5p", "DFT's"], [72.8, 33.6, 2, "97% Hf 5s", "DFT's"], [279.7, 435.4, 12, "99% C 1s", "DFT's"]], "BEB_cross_section_Å²": {"8 eV": 0.973, "10 eV": 2.26, "12 eV": 3.98, "15 eV": 6.75, "20 eV": 11.4, "30 eV": 17.4, "50 eV": 21.5, "70 eV": 21.9, "100 eV": 20.8, "200 eV": 15.9, "500 eV": 9.15, "1000 eV": 5.5}, "its_peak": {"eV": 64, "Å²": 22.0}, "BEB_rate_coefficient_for_Maxwellian_electrons_m³_per_s": {"kT = 2 eV": 2.7e-15, "kT = 3 eV": 1.2e-14, "kT = 5 eV": 5.1e-14, "kT = 10 eV": 2e-13}, "agreement": "Its first level, at 6.18 eV, is 3% below ωB97M-V's vertical ionisation energy without its spin–orbit shift. Its peak is 11% above that on Hartree–Fock's levels, and its rate at kT = 3 eV is 19% above theirs."}, "in_ωB97M-V": {"dipole_moment_D": 1.82, "mean_polarisability_Å³": 18.7}, "atoms_in_ωB97X-D3(BJ)_Å": "Hf 0.000 0.000 0.000; C -1.972 -0.945 1.297; C -2.488 -0.533 0.045; C -2.367 0.876 -0.038; C -1.775 1.337 1.166; C -1.531 0.208 1.992; H -1.925 -1.971 1.663; H -2.907 -1.187 -0.721; H -2.688 1.498 -0.875; H -1.568 2.376 1.423; H -1.097 0.227 2.992; C 2.036 -0.130 -0.887; H 2.155 -1.053 -1.488; H 2.258 0.721 -1.559; H 2.830 -0.146 -0.115", "notes_on_the_results": {"doubts": ["In ωB97M-V, HfCpMe is a mixture of spins (⟨S²⟩ is 0.41, against 0.00 for a pure singlet), and no energy is corrected for that."]}, "run_times": ["ωB97X-D3(BJ) relaxations of a neutral species, with its vibrations, and its single points in four functionals and with spin–orbit coupling, and its ions at that structure, its Hartree–Fock orbitals and its dipole in small fields, in PySCF (15 atoms): 1,551 s on 8 vCPUs (AMD EPYC).", "ωB97X-D3(BJ) single points of a neutral and its cation, with the neutral's Hartree–Fock orbitals and G0W0 levels, in PySCF (15 atoms): 187 s on 8 vCPUs (AMD EPYC)."]}